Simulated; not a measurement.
{"material": "amorphous Mo₅₇W₄₃", "nominal_atomic_percent": {"Mo": 57.0, "W": 43.0}, "how_its_cells_were_made": "The learned potential PET-MAD-S 1.6 cooled 6 melts of about 100 atoms (starting temperature 2600 to 2900 K) at 21 to 190 K/ps, with its pressure corrected to DFT's, to 45% of their starting temperature, and then to 300 K in a few ps. VASP, in r²SCAN at one k-point, without spin, then relaxed each glass's atoms and volume at 0 K. So fast a quench leaves more disorder than a real glass has, and the composition may really crystallise or unmix.", "cell": "Number 3 of 6. One cell's values scatter about the glass's.", "atoms_in_the_cell": {"Mo": 57, "W": 43}, "structure": {"method": "A learned potential's quench, relaxed in r²SCAN by VASP.", "cubic_cell_side_angstrom": 11.76, "positions_angstrom": {"Mo": [[1.85, 1.65, 0.21], [3.97, 10.62, 8.31], [10.95, 10.02, 7.12], [0.62, 4.8, 8.1], [5.33, 4.3, 1.11], [10.35, 10.94, 10.85], [8.97, 5.86, 4.21], [8.53, 1.74, 9.82], [7.28, 4.66, 6.13], [1.52, 2.33, 8.84], [2.18, 4.07, 1.54], [1.97, 6.02, 3.88], [2.52, 1.76, 5.68], [4.97, 3.31, 6.22], [6.71, 2.84, 11.4], [6.66, 6.66, 2.48], [1.05, 11.7, 6.91], [4.62, 5.93, 5.09], [1.94, 7.69, 1.31], [9.62, 3.88, 11.61], [11.71, 6.48, 0.24], [4.33, 11.25, 2.93], [7.77, 10.5, 10.54], [8.17, 9.79, 5.83], [7.55, 5.71, 11.7], [4.87, 1.27, 4.6], [10.83, 0.75, 8.41], [11.51, 7.34, 7.72], [4.18, 1.86, 1.32], [8.75, 10.56, 1.54], [9.63, 0.45, 5.8], [0.13, 0.8, 4.35], [8.5, 11.36, 8.19], [6.52, 1.82, 2.33], [8.01, 4.66, 9.06], [9.97, 7.83, 5.68], [7.36, 11.6, 4.03], [2.99, 5.69, 11.34], [2.18, 1.07, 2.91], [11.32, 0.03, 1.68], [11.34, 2.52, 1.86], [7.06, 8.59, 0.77], [1.06, 8.66, 5.31], [10.53, 3.39, 9.14], [5.83, 0.51, 9.67], [7.12, 7.51, 9.79], [5.55, 5.16, 10.2], [9.33, 8.28, 11.28], [3.76, 1.44, 8.03], [7.54, 2.35, 4.91], [11.64, 2.66, 6.58], [4.07, 9.23, 1.34], [8.2, 6.98, 7.32], [0.05, 8.89, 10.2], [2.42, 4.14, 6.19], [2.37, 6.56, 6.85], [10.55, 10.29, 4.07]], "W": [[10.03, 3.32, 4.59], [1.86, 9.12, 7.95], [10.13, 6.12, 9.84], [11.11, 9.12, 1.28], [5.6, 6.02, 7.57], [9.36, 1.15, 3.1], [11.3, 1.58, 10.96], [6.42, 9.15, 7.91], [8.78, 8.57, 3.32], [1.35, 11.4, 9.58], [1.01, 3.4, 4.05], [1.44, 6.74, 9.61], [5.02, 7.18, 0.06], [4.17, 7.49, 9.07], [6.15, 11.4, 0.9], [4.12, 8.37, 6.51], [6.27, 4.46, 3.69], [8.47, 3.94, 2.17], [3.71, 3.55, 3.62], [8.83, 1.3, 0.57], [5.48, 10.38, 5.58], [2.88, 10.8, 5.34], [6.62, 7.63, 5.21], [6.46, 0.71, 7.01], [3.78, 2.99, 10.67], [6.03, 3.05, 8.58], [9.91, 4.99, 7.0], [11.39, 7.49, 3.3], [11.74, 5.66, 5.32], [3.81, 8.46, 3.9], [1.45, 9.95, 3.04], [6.29, 9.49, 3.13], [4.01, 6.18, 2.39], [0.78, 4.15, 10.94], [3.72, 11.65, 11.14], [11.26, 4.95, 2.46], [3.37, 4.6, 8.7], [9.32, 8.88, 8.68], [8.69, 2.46, 7.26], [1.49, 10.63, 0.4], [5.37, 9.65, 10.53], [9.3, 6.63, 1.54], [2.79, 8.97, 10.6]]}}, "density": {"method": "The volume that VASP's r²SCAN gave after the learned potential's quench.", "known_error": "Against 31 measured amorphous metals it was 3% high on average, and its root-mean-square error in a change was 9%.", "g_per_cm3": 13.7}, "resistivity": {"method": "Calculated by the Kubo–Greenwood formula, in r²SCAN without spin, by our plane-wave PAW DFT code, at 500 eV on a shifted 3×3×3 mesh. The formula's delta function is broadened to a half-width of 0.1 eV at 1/e of its height. The conductivity is averaged over the axes. The structure is VASP's relaxed one, with no thermal motion, so the temperature enters only by the Fermi function. Spin–orbit coupling, localisation beyond the cell, and a real sample's impurities, voids and surfaces are left out.", "known_error": "It narrowly missed our bar on 93 measured amorphous metals with under 40% of Mn, Fe and Co. It was about 10% low on average, and the root-mean-square error of the logarithm was 26% (32% among films), against 53% for one constant. By a split made afterwards, the 71 that are based on transition metals give 21% against 28%, with 83% of clearly different pairs in the right order, where our bar is 85%. All ten that measure over 300 µΩ cm came out at 0.4 to 0.7 of that. Only one of the 93 held nitrogen, and none was a boride or phosphide of an early transition metal.", "cautions": ["Some of these results are doubtful; see the notes after them."], "at_300_k_microohm_cm": 121.0, "at_other_broadenings_microohm_cm": {"0.05 eV": 128.0, "0.2 eV": 118.0, "0.4 eV": 112.0}, "notes_on_the_results": {"cautions": ["In this cell, the program found no broadening at which the conductivity is level at 300 K.", "Among the checked alloys that were calculated at 100 to 200 µΩ cm, one constant did as well as this method (22%), so a small difference from another such alloy may not be real."]}}, "density_of_states": {"method": "Our sums over the same levels, in r²SCAN without spin, by our plane-wave PAW DFT code, each broadened by exp(−x²/s²) with s = 0.15 eV, and counting both spins.", "known_error": "It wasn't checked against measurements. A measured Sommerfeld coefficient is larger than the bare one, by the electrons' coupling to vibrations and spins.", "at_the_fermi_level_per_ev_and_atom": 0.77}, "run_times": ["r²SCAN ground state and Kubo–Greenwood sums in our DFT code (100 atoms): 319 s on 16 vCPUs (AMD EPYC)."]}